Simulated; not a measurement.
{"formula": "LiTlInCl6", "space_group": "P312", "property": "relaxed structure and formation energy", "method": {"name": "r²SCAN+rVV10", "program": "our DFT code"}, "notes": ["A learned potential took the relaxation's first steps, and DFT finished it. No distortion of lower symmetry was looked for, except any that an order of spins or orbitals brings, so the crystal may be unstable against one.", "The values with spin–orbit coupling rest on a further run, with no atom moved and the spins started along c. All the others leave it out. In our tests on six compounds, our DFT code and VASP differed by 0.01 eV per atom on average in the coupling's effect on the formation energy.", "The hull is built from a list of measured and predicted phases of these elements, in the same method. Most of those were relaxed by a learned potential and then loosely by DFT, which in a few left the potential's cell as it was.", "Without spin–orbit coupling, which lowers free atoms of Tl, Pb, Bi and Po, the cohesive energy is too high.", "The formation energy is relative to bcc Li, hcp Tl, fcc In and Cl₂ molecules.", "Our list of phases has no other structure of this formula, so none was compared.", "Without a U, r²SCAN+rVV10 can turn an insulating oxide or halide with moments into a metal.", "r²SCAN+rVV10 can give a metal moments that are too large, or that the real one lacks, and can choose the wrong order."], "caution": "Some of these results are doubtful; see the notes after them.", "values": {"formation_energy_eV_per_atom": -1.406, "energy_above_hull_meV_per_atom": 68, "cohesive_energy_eV_per_atom": 3.02, "band_gap_eV": 0.0, "states_at_fermi_level_per_eV_per_atom": 0.06, "unenhanced_sommerfeld_coefficient_mJ_per_K2_per_mol_of_atoms": 0.15, "density_g_per_cm3": 4.04, "volume_Å3_per_atom": 24.59, "magnetic_order": "antiferromagnetic", "kind_of_order_is_decided_in_this_method": true, "net_moment_μB_per_formula_unit": 0.0, "formation_energy_with_spin_orbit_eV_per_atom": -1.389, "band_gap_with_spin_orbit_eV": 0.0, "states_at_fermi_level_with_spin_orbit_per_eV_per_atom": 0.06, "dimensions_of_bonding": 3, "is_polar": false, "nearest_neighbours_Å": {"In–Cl": 2.52, "Li–Cl": 2.52, "Tl–Cl": 2.83}, "neighbours": {"Li": "6 Cl at 2.52 Å [LiCl₆ octahedron, angles 84 to 93°]", "Tl": "6 Cl at 2.83 Å [TlCl₆ octahedron]", "In": "6 Cl at 2.52 Å [InCl₆ octahedron, angles 84 to 93°]", "Cl": "1 Li at 2.52 Å, 1 In at 2.52 Å and 1 Tl at 2.83 Å"}, "shortest_distances_of_other_pairs_Å": {"Li–In": 3.75}, "lowest_mixture_of_other_formulas": [{"formula": "InCl3", "space_group": "C2/m", "share_of_atoms": 0.333, "formation_energy_eV_per_atom": -1.461, "structure_is_by_analogy": true}, {"formula": "LiTl2InCl6", "space_group": "P2_1/c", "share_of_atoms": 0.278, "formation_energy_eV_per_atom": -1.525, "structure_is_from": "Alexandria"}, {"formula": "TlCl3", "space_group": "C2/m", "share_of_atoms": 0.222, "formation_energy_eV_per_atom": -0.939, "structure_is_from": "the Materials Project"}, {"formula": "LiCl", "space_group": "Fm-3m", "share_of_atoms": 0.167, "formation_energy_eV_per_atom": -2.126, "structure_is_from": "the Materials Project"}], "energy_above_that_mixture_meV_per_atom": 68}, "structure": {"cell": {"a": 6.5, "c": 6.048}, "sites": [["Li", "1a", 0, 0, 0], ["Tl", "1d", "1/3", "2/3", 0.5], ["In", "1e", "2/3", "1/3", 0], ["Cl", "6l", 0.3333, 0.0253, 0.2342]], "relaxed_in": "r²SCAN+rVV10", "before_relaxation": {"source": "a calculated one from the Alexandria database", "space_group": "P312", "cell": {"a": 6.631, "c": 6.188}, "sites": [["Li", "1a", 0, 0, 0], ["Tl", "1d", "1/3", "2/3", 0.5], ["In", "1e", "2/3", "1/3", 0], ["Cl", "6l", 0.3354, 0.0266, 0.2304]]}}, "notes_on_the_results": {"notes": ["The states at the Fermi level are averaged over about 0.1 eV. Its bands overlap so little that this average may be what gives it most of them, so they and the Sommerfeld coefficient are only rough.", "Through its 6 Cl, Li shares edges with 3 In, and corners with 6 Tl. Through its 6 Cl, Tl shares corners with 6 Li and 6 In. Through its 6 Cl, In shares edges with 3 Li, and corners with 6 Tl.", "Any gap is under 0.05 eV, as the valence and conduction bands touch or nearly do. They are at most 0.04 eV apart.", "With spin–orbit coupling any gap is at most 0.01 eV.", "By the formula's charges, its Tl has a partly filled s shell, so in the real crystal those ions may split into two valences, and have no moments. In our tests the lowest forms of BaBiO₃, SrBiO₃ and BiO₂ had two Bi sites and no moments."], "on_the_method": {"known_error": "On compounds with a large volume per atom in our tests, it missed measured formation enthalpies by 0.06 eV per atom and volumes by 1.7% on average. Its competing phases and elements may have used any of our builds. Put on one zero, their energies agreed within 0.13 meV per atom in nine of ten, but about one magnetic run in fifty ended in another state."}}, "run_times": {"relaxation_and_ground_state": ["The learned potential PET-MAD, first guess at the structure, which DFT may not use (9 atoms): 10 s on 4 vCPUs (AMD EPYC).", "Our DFT code, r²SCAN+rVV10 single point, 5 runs (9 atoms): from 6 s (150 k-points, light settings) to 12 s (4×4×4 k-mesh, spin-polarised) on 4 vCPUs, summing to 48 s.", "Our DFT code, r²SCAN+rVV10 single point, 5 runs: from 5 s (18 atoms, 75 k-points, spin-polarised, light settings) to 19 s (18 atoms, 256 k-points, spin-polarised) on 16 vCPUs, summing to 51 s.", "Our DFT code, r²SCAN+rVV10 relaxation, 2 runs (9 atoms, 6×6×6 k-mesh, spin-polarised, 5 steps): 21 to 25 s each on 16 vCPUs (Intel Xeon).", "Our DFT code, r²SCAN+rVV10 single point with band energies, 3 runs (18 atoms, 256 k-points, spin-polarised): from 20 s (bands at 73 k-points) to 42 s (bands at 21 k-points) on 16 vCPUs, summing to 86 s.", "Our DFT code, r²SCAN+rVV10 single point with density of states (18 atoms, 48 k-points, 384-point k-mesh for the density of states, spin-polarised): 18 s on 16 vCPUs (AMD EPYC).", "Our DFT code, r²SCAN+rVV10+SOC single point with density of states (18 atoms, 48 k-points, 384-point k-mesh for the density of states): 1.9 min on 16 vCPUs (AMD EPYC).", "Our DFT code, r²SCAN+rVV10+SOC single point with band energies (18 atoms, 48 k-points, bands at 9 k-points): 23 s on 16 vCPUs (Intel Xeon).", "Together these used 95 vCPU-minutes."]}}